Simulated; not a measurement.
{"series": "Defects between the atoms in MgO, at a charge of +3, as scatterers of heat", "what_changes": "the guest", "about": "These values are gathered from the members' own records, and the series may have further members that aren't given here. A pair of members is compared in the methods that have both. The methods disagree on it if two put it in opposite orders, each by more than any stated margin, and it's otherwise too close to tell if one is within that margin. Signs are counted likewise. A percentage is null where the mean size is within the margin. Agreement between methods doesn't show that they're right.", "quantities": [{"quantity": "the thermal resistivity that 1e20 defects per cm³ add at 300 K, in m K/kW", "methods_and_checks": ["Each value is from VASP's force constants in that method, our T-matrix for one defect, and phono3py's Boltzmann equation, with our own sum over the three lowest branches. HSE06 and PBEsol take part of their force constants from r²SCAN, so the three aren't independent. Scattering by free carriers is left out, and for dopants that give them the measured added resistivity is typically four times r²SCAN's. For other impurities r²SCAN's is typically off by a factor of 1.6, either way. Both missed our pass mark of 1.5. Defects nearly always lower the conductivity, so the tally of signs says little here."], "members": [{"member": "B", "r²SCAN": 11.1, "HSE06": 11.0, "PBEsol": 11.8}, {"member": "Al", "r²SCAN": 16.1, "HSE06": 16.7, "PBEsol": 17.5}, {"member": "P", "r²SCAN": 16.7, "HSE06": 16.9, "PBEsol": 17.8}, {"member": "Fe", "r²SCAN": 19.1, "HSE06": 20.4, "PBEsol": 20.1}, {"member": "As", "r²SCAN": 18.5, "HSE06": 18.9, "PBEsol": 19.8}], "agreement": {"all methods": {"on_each_member's_sign": {"agree": 5, "disagree": 0}, "on_each_pair's_order": {"agree": 10, "disagree": 0}}, "HSE06 against r²SCAN": {"on_each_member's_sign": {"agree": 5, "disagree": 0}, "on_each_pair's_order": {"agree": 10, "disagree": 0}, "mean_difference": 0.48, "mean_absolute_difference_as_percent_of_the_mean_size": 3.2, "mean_absolute_difference_in_changes_between_members_as_percent_of_their_mean_size": 17.4}, "PBEsol against r²SCAN": {"on_each_member's_sign": {"agree": 5, "disagree": 0}, "on_each_pair's_order": {"agree": 10, "disagree": 0}, "mean_difference": 1.1, "mean_absolute_difference_as_percent_of_the_mean_size": 6.7, "mean_absolute_difference_in_changes_between_members_as_percent_of_their_mean_size": 9.2}}}, {"quantity": "the fall in the conductivity, as a mean over directions, at 300 K with 1e20 defects per cm³, in per cent", "methods_and_checks": ["Each value is from VASP's force constants in that method, our T-matrix for one defect, and phono3py's Boltzmann equation, with our own sum over the three lowest branches. HSE06 and PBEsol take part of their force constants from r²SCAN, so the three aren't independent. Scattering by free carriers is left out, and for dopants that give them the measured added resistivity is typically four times r²SCAN's. For other impurities r²SCAN's is typically off by a factor of 1.6, either way. Both missed our pass mark of 1.5. Defects nearly always lower the conductivity, so the tally of signs says little here."], "members": [{"member": "B", "r²SCAN": 35.9, "HSE06": 36.1, "PBEsol": 37.3}, {"member": "Al", "r²SCAN": 44.8, "HSE06": 46.0, "PBEsol": 47.0}, {"member": "P", "r²SCAN": 45.7, "HSE06": 46.4, "PBEsol": 47.3}, {"member": "Fe", "r²SCAN": 49.0, "HSE06": 51.1, "PBEsol": 50.4}, {"member": "As", "r²SCAN": 48.3, "HSE06": 49.2, "PBEsol": 50.1}], "agreement": {"margin": 1.0, "all methods": {"on_each_member's_sign": {"agree": 5, "disagree": 0}, "on_each_pair's_order": {"agree": 8, "disagree": 0, "too_close_to_tell": 2}}, "HSE06 against r²SCAN": {"on_each_member's_sign": {"agree": 5, "disagree": 0}, "on_each_pair's_order": {"agree": 8, "disagree": 0, "too_close_to_tell": 2}, "mean_difference": 1.02, "mean_absolute_difference_as_percent_of_the_mean_size": 2.3, "mean_absolute_difference_in_changes_between_members_as_percent_of_their_mean_size": 14.5}, "PBEsol against r²SCAN": {"on_each_member's_sign": {"agree": 5, "disagree": 0}, "on_each_pair's_order": {"agree": 8, "disagree": 0, "too_close_to_tell": 2}, "mean_difference": 1.68, "mean_absolute_difference_as_percent_of_the_mean_size": 3.8, "mean_absolute_difference_in_changes_between_members_as_percent_of_their_mean_size": 6.7}}}]}